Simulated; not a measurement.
{"formula": "ScHf6Zr", "space_group": "Amm2", "property": "electric field gradients and quadrupole couplings", "method": {"name": "r²SCAN", "program": "dft", "known_error": "In our tests on 74 crystals, 83 quadrupole couplings of various elements lay typically 10% from the measured ones, and within 25% four times in five, though small ones can be far off."}, "notes": ["The gradients are for atoms at rest. Vzz is the tensor's principal value of largest size. A coupling is the size of eQVzz/h, for the isotope's tabulated quadrupole moment Q (Stone, IAEA, INDC(NDS)-0833, 2021). A site's number counts its element's sites in the structure's order.", "Spin–orbit coupling is left out, which can move the gradients at and beside Hf. In our tests it moved some heavy elements' by next to nothing, and Bi's in Bi₂Se₃ by over half."], "caution": "Some of these results are doubtful; see the notes after them.", "structure": {"cell": {"a": 5.049, "b": 6.432, "c": 11.141}, "sites": [["Sc", "2a", 0, 0, 0], ["Hf", "2a", 0, 0, 0.4987], ["Hf", "2b", 0.5, 0, 0.3327], ["Hf", "4d", 0, 0.2476, 0.2493], ["Hf", "4e", 0.5, 0.2476, 0.5835], ["Zr", "2b", 0.5, 0, 0.8308]], "relaxed_in": "r²SCAN", "starting_structure": "a calculated one from the Alexandria database"}, "values": {"sites": {"Sc": {"Vzz_1e21_V_per_m2": 2.42, "asymmetry": 0.02, "Vzz_axis": "along a", "isotope": "45Sc", "quadrupole_coupling_size_MHz": 12.9, "highest_NQR_line_MHz": 2.76}, "Hf1": {"Vzz_1e21_V_per_m2": -8.19, "asymmetry": 0.84, "isotope": "177Hf", "quadrupole_coupling_size_MHz": 667, "highest_NQR_line_MHz": 132}, "Hf2": {"Vzz_1e21_V_per_m2": 7.68, "asymmetry": 0.23, "isotope": "177Hf", "quadrupole_coupling_size_MHz": 626, "highest_NQR_line_MHz": 133}, "Hf3": {"Vzz_1e21_V_per_m2": -8.88, "asymmetry": 0.84, "isotope": "177Hf", "quadrupole_coupling_size_MHz": 724, "highest_NQR_line_MHz": 143}, "Hf4": {"Vzz_1e21_V_per_m2": 13.3, "asymmetry": 0.31, "isotope": "177Hf", "quadrupole_coupling_size_MHz": 1081, "highest_NQR_line_MHz": 229}, "Zr": {"Vzz_1e21_V_per_m2": 6.77, "asymmetry": 0.19, "isotope": "91Zr", "quadrupole_coupling_size_MHz": 28.8, "highest_NQR_line_MHz": 8.58}}}, "ground_state": {"method": "r²SCAN", "program": "dft", "energy_above_hull_meV_per_atom": 6, "magnetic_order": "none"}, "notes_on_the_results": {"notes": ["At Hf1, Hf2, Hf3, Hf4 and Zr, a coarser mesh of k-points may change the gradient by up to a quarter, or by 0.04 × 10²¹ V/m² where it is small.", "Where the asymmetry is near 1, Vzz's sign and axis say little."]}, "run_times": {"this_property": ["r²SCAN single point with electric field gradients, 2 runs (8 atoms): 30 s (1,100 k-points) and 67 s (2,160 k-points) on 16 vCPUs."]}}